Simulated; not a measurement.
{"formula": "La2CoCu", "space_group": "P4/mmm", "property": "magnetocrystalline anisotropy and orbital moments", "method": {"name": "r²SCAN with spin–orbit coupling, in the projected form, by second variation, summed by tetrahedra", "program": "dft", "known_error": "On 20 ferromagnetic metals in our tests, given their measured structures and orders, it had the measured easy direction for 16 and the anisotropy constant within a factor of two for 10, but another order can reverse its sign. r²SCAN has no unique form for spins that can tilt. On 60 random magnets with small cells, in the DFT code but with smearing, older PAW data and coarser k-meshes, the spin–orbit part in its multicollinear form, which we trust less, differed from the projected form's by a median of 21%, and had the other sign for 6. In the projected form, second variation came within 10% of self-consistent runs for 56 of the 58 of those that had both."}, "notes": ["The anisotropy is for 0 K, and includes the dipolar energy. We haven't tested the orbital moments against measurements.", "The remaining notes are on the crystal's structure and ground state.", "r²SCAN puts the magnetic metals Cr, Fe and Co too low in energy beside many of their compounds, so one that has been made can seem unstable, most of all where that element is among its competing phases.", "r²SCAN can give a metal moments that are too large, or that the real one lacks, and can choose the wrong order."], "values": {"anisotropy_constant_MJ_per_m3": -0.21, "anisotropy_energy_meV_per_magnetic_atom": -0.13, "easy_plane_at_right_angles_to": "c", "direction_is_clear_of_the_k_point_error": true, "orbital_moments_μB": {"spins along c": {"La": -0.008, "Co": 0.063}, "spins along a": {"La": -0.011, "Co": 0.064}}}, "structure": {"cell": {"a": 3.589, "c": 7.311}, "sites": [["La", "2g", 0, 0, 0.2417], ["Co", "1c", 0.5, 0.5, 0], ["Cu", "1d", 0.5, 0.5, 0.5]], "relaxed_in": "r²SCAN", "starting_structure": "a guess, made by putting other elements into a known structure and scaling its cell"}, "ground_state": {"method": "r²SCAN", "program": "dft", "energy_above_hull_meV_per_atom": 84, "magnetic_order": "antiferromagnetic"}, "notes_on_the_results": {"notes": ["In the calculated order, spins are parallel out to 7.18 Å, and opposed in all of the Co–Co pairs at 7.31 Å and in none at 8.02 Å. The real crystal's pattern can be another.", "Spin–orbit coupling is added to the collinear state by second variation. In r²SCAN the spin moments within atomic spheres are La ±0.17, Co ±1.55 μB.", "The spins lie in the plane at right angles to c. Along c they cost 0.125 meV per magnetic atom more, so K = −0.213 MJ/m³, to within about 0.076 from the k-points and how they are summed.", "In meV per magnetic atom, the energy along a less that along c is made of −0.108 from spin–orbit coupling in second variation with smearing, −0.009 from removing the smearing and −0.008 from the dipolar fields between the atoms (without a sample's shape). Half the change in each element's spin–orbit energy is La −0.057, Co −0.044, Cu −0.005. That splits what two elements cause together equally between them, and would add up to the first part if second order were exact.", "Orbital moments are means over a site's atoms, projected on orthogonalised (Löwdin) atomic orbitals, in second variation, and positive where parallel to the atom's spin.", "The dipolar part is summed over the spin density of the run without spin–orbit coupling. It leaves out each atom's field on itself, taking an atom to be all the points that lie nearest to it.", "In its projected form, r²SCAN sees the spin density only along the direction that is being tested, so a tilt of the spins away from that direction has no exchange field.", "The finest k-mesh has 9,801 points. The directions' energies are summed on it by tetrahedra, which have no smearing but converge more slowly with the k-mesh. The density, the spin and orbital moments and the elements' shares have a Gaussian smearing of 0.1 eV. The PAW data and the cutoff, of 561 eV, are the defaults of the DFT code."]}, "run_times": {"this_property": ["r²SCAN single point (8 atoms, 363 k-points, spin-polarised): 37 s on 4 vCPUs (Intel Xeon).", "NumPy and SciPy, dipolar sum over the spin density: 6 s on 4 vCPUs (Intel Xeon).", "r²SCAN single point with force-theorem magnetic anisotropy, continued from the converged state, 2 runs (8 atoms, 363 k-points, spin-polarised): 6.0 min (2,904-point k-mesh for the non-self-consistent bands) and 13 min (9,801-point k-mesh for the non-self-consistent bands) on 4 vCPUs (Intel Xeon).", "Together these used 80 vCPU-minutes."]}}